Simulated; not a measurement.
{"material": "BaHf₀.₇₅Ti₀.₂₅O₃/Ba₀.₅Pb₀.₅Hf₀.₂₅Sn₀.₇₅O₃ on Ba₀.₅Pb₀.₅Hf₀.₂₅Sn₀.₇₅O₃(001)", "family": "junctions of perovskite oxides", "design": {"substrate": "Ba0.5Pb0.5Hf0.25Sn0.75O3", "face": "001", "first": "BaHf0.75Ti0.25O3", "second": "Ba0.5Pb0.5Hf0.25Sn0.75O3"}, "junction": "BaHf₀.₇₅Ti₀.₂₅O₃/Ba₀.₅Pb₀.₅Hf₀.₂₅Sn₀.₇₅O₃ on Ba₀.₅Pb₀.₅Hf₀.₂₅Sn₀.₇₅O₃(001)", "structure": "perovskite", "substrate": "Ba₀.₅Pb₀.₅Hf₀.₂₅Sn₀.₇₅O₃", "face": "(001)", "method": {"program": "dft", "version": "0.2.0 for most permittivities and relaxations of superlattices", "settings": "PAW at 520 eV. Each layer is relaxed in r²SCAN as a strained bulk crystal. Its band edges are those of a dielectric-dependent hybrid, which is PBE0 with its share of exact exchange set once to the inverse of the layer's electronic permittivity in r²SCAN. r²SCAN adds the shifts from a finer k-mesh and from spin–orbit coupling. The potentials at the atoms of an r²SCAN superlattice line up the two layers, whose middles are held while the interfaces relax, and the barriers are the mean of its two interfaces'."}, "check_against_measurements": {"summary": "The barrier for holes was compared with five measured junctions (Schafranek et al., 2011; Treske et al., 2015; Baniecki et al., 2017; Kim et al., 2019; Hoffmann et al., 2026), which are too few for a verdict. Two of the five are photoemission values that their authors think 0.3 and 0.4 eV too small, and two more junctions were left out since laboratories disagree. Its mean error was 0.58 eV in a value, more than the measured values' mean size of 0.34 eV, and 0.43 eV in a change between two junctions, which beats predicting no change (0.73 eV) only through one of the five. Two barriers calculated as 1.1 eV were measured as 0.16 and 0.30 eV, and one calculated as −0.54 eV as 0.15 eV. HSE06, which hadn't been chosen beforehand, did better on the same five, with 0.37 eV in a value and 0.16 eV in a change. The barrier for electrons did worse than predicting no change, with a mean error of 1.2 eV on six junctions, whose values were derived from valence offsets and gaps, or from tunnelling fits that their authors call underestimates (Kim et al., 2017 and 2019; Cho et al., 2021). Alloys and the gaps are unchecked.", "properties": {"barrier for holes": {"bar": "missed, with too few cases, an error in a change of 0.43 eV, against a bar of 0.35 and 0.73 for predicting no change, and an error in a value of 0.58 eV, against a bar of 0.17", "least_change_taken_as_resolved": "0.75 eV"}}, "failed": {"barrier for electrons": "an error in a change of 0.83 eV, against a bar of 0.13 and 0.27 for predicting no change"}}, "warnings": "An alloy is one small ordered cell, the interfaces are undoped, and the atoms don't vibrate. Whether a layer could be grown, or would relax its strain, separate or take another structure, is untested. Each bulk layer keeps a centre of inversion, so a ferroelectric is calculated unpolarised. The superlattice's free planes can polarise. In five junctions with a titanate, barring their moves in the plane changed the r²SCAN line-up by up to 0.05 eV. Relaxed in the DFT code's r²SCAN, eleven alloys' lattice constants lay from 0.1% below to 0.8% above the interpolated ones, so an alloy's strains can be out by that much. Two B cations in equal amounts are in rock-salt order, whose gap may be far from a random alloy's. The layers share an AO plane at one interface and a BO₂ plane at the other, and the barriers are the mean of the two. Those planes leave no charge even where the cations' valences differ, so any electron gas is left out.", "definitions": "The barrier for electrons is the second layer's conduction edge less the first's, and that for holes is the first's valence edge less the second's. Of the four methods, the last is the result, and the only one that the check against measurements speaks of. The substrate only sets the lattice in the plane. Strain is positive under tension, against a lattice that in an alloy is interpolated linearly between calculated ones.", "barriers_from_the_first_layer_into_the_second_eV": {"r²SCAN": {"electrons": 0.192, "holes": 0.054}, "HSE06": {"electrons": -0.001, "holes": -0.126}, "dielectric-dependent hybrid": {"electrons": -0.033, "holes": -0.145}, "that hybrid with spin–orbit coupling": {"electrons": -0.047, "holes": -0.146}}, "calculated_alignment": "between straddling and staggered, as one barrier is under 0.1 eV", "layers": [{"material": "BaHf₀.₇₅Ti₀.₂₅O₃", "is_an_ordered_model_of_an_alloy": true, "strains_along_the_cell_vectors_in_the_plane_percent": [-0.46, -0.46], "principal_strains_in_the_plane_percent": [-0.46, -0.46], "strain_along_the_growth_percent": 0.27, "mean_bonds_A": {"Hf–O": 2.081, "Ti–O": 2.003}, "mean_B_O_B_angles_degrees": {"in the plane": 179.7, "across the plane": 179.9}, "electronic_permittivity_r2scan": 4.68, "share_of_exact_exchange": 0.214, "orbitals_of_the_edges_r2scan": {"valence": {"O 2p": 1.0}, "conduction": {"O 2p": 0.019, "Hf 5d": 0.228, "Ti 3d": 0.751}}, "gap_eV": {"r²SCAN": 2.93, "HSE06": 4.037, "dielectric-dependent hybrid": 4.449, "that hybrid with spin–orbit coupling": 4.443}, "structure_before_relaxing_A": {"symbols": ["O", "O", "O", "O", "O", "O", "O", "O", "O", "O", "O", "O", "Hf", "Hf", "Hf", "Ti", "Ba", "Ba", "Ba", "Ba"], "cell": [[5.816, 0.0, 0.0], [0.0, 5.816, 0.0], [0.0, 0.0, 8.285995]], "positions": [[1.3086, 1.5994, -0.207156], [4.2166, 1.3086, 0.207156], [1.5994, 4.5074, -0.207156], [4.5074, 4.2166, 0.207156], [0.290791, 0.0, 2.071499], [2.617209, 2.908, 2.071499], [1.3086, 1.5994, 4.350153], [4.2166, 1.3086, 3.935841], [1.5994, 4.5074, 4.350153], [4.5074, 4.2166, 3.935841], [-0.290791, 0.0, 6.214496], [3.198791, 2.908, 6.214496], [0.0, 0.0, 0.0], [2.908, 2.908, 0.0], [0.0, 0.0, 4.142997], [2.908, 2.908, 4.142997], [2.908, 0.0, 2.071499], [0.0, 2.908, 2.071499], [2.908, 0.0, 6.214496], [0.0, 2.908, 6.214496]]}, "structure_after_relaxing_A": {"symbols": ["O", "O", "O", "O", "O", "O", "O", "O", "O", "O", "O", "O", "Hf", "Hf", "Hf", "Ti", "Ba", "Ba", "Ba", "Ba"], "cell": [[5.816, 0.0, 0.0], [0.0, 5.816, 0.0], [0.000272, -0.000482, 8.285015]], "positions": [[1.450848, 1.460758, 8.286521], [4.35462, 1.450424, -0.001115], [1.461651, 4.365094, 8.286129], [4.365424, 4.35476, -0.001507], [-0.002063, -0.000215, 2.083492], [2.909944, 2.908166, 2.140665], [1.492515, 1.489682, 4.141264], [4.326345, 1.492267, 4.143463], [1.489927, 4.323251, 4.141552], [4.323757, 4.325836, 4.143751], [5.818335, -0.000267, 6.201523], [2.906328, 2.907352, 6.144349], [-0.0, -0.0, -0.0], [2.908, 2.908, -0.0], [0.000136, -0.000241, 4.142507], [2.908136, 2.907759, 4.142507], [2.90783, 2.5e-05, 2.109341], [0.00024, 2.908119, 2.109123], [2.908442, -0.000507, 6.175674], [3.2e-05, 2.907399, 6.175891]]}}, {"material": "Ba₀.₅Pb₀.₅Hf₀.₂₅Sn₀.₇₅O₃", "is_an_ordered_model_of_an_alloy": true, "strains_along_the_cell_vectors_in_the_plane_percent": [0.0, 0.0], "principal_strains_in_the_plane_percent": [0.0, 0.0], "strain_along_the_growth_percent": 0.54, "mean_bonds_A": {"Hf–O": 2.077, "Sn–O": 2.067}, "mean_B_O_B_angles_degrees": {"in the plane": 170.8, "across the plane": 168.4}, "electronic_permittivity_r2scan": 4.82, "share_of_exact_exchange": 0.208, "orbitals_of_the_edges_r2scan": {"valence": {"O 2p": 0.73, "Sn 5p": 0.014, "Pb 6s": 0.241, "Pb 6p": 0.01}, "conduction": {"O 2s": 0.163, "O 2p": 0.216, "Hf 6s": 0.025, "Hf 5d": 0.008, "Sn 5s": 0.535, "Ba 6s": 0.018, "Pb 6s": 0.021, "Pb 6p": 0.008}}, "gap_eV": {"r²SCAN": 3.176, "HSE06": 3.909, "dielectric-dependent hybrid": 4.27, "that hybrid with spin–orbit coupling": 4.25}, "structure_before_relaxing_A": {"symbols": ["O", "O", "O", "O", "O", "O", "O", "O", "O", "O", "O", "O", "Hf", "Sn", "Sn", "Sn", "Ba", "Pb", "Ba", "Pb"], "cell": [[5.816, 0.0, 0.0], [0.0, 5.816, 0.0], [0.0, 0.0, 8.224]], "positions": [[1.3086, 1.5994, -0.205627], [4.2166, 1.3086, 0.205627], [1.5994, 4.5074, -0.205627], [4.5074, 4.2166, 0.205627], [0.290762, 0.0, 2.056], [2.617238, 2.908, 2.056], [1.3086, 1.5994, 4.317627], [4.2166, 1.3086, 3.906373], [1.5994, 4.5074, 4.317627], [4.5074, 4.2166, 3.906373], [-0.290762, 0.0, 6.168], [3.198762, 2.908, 6.168], [0.0, 0.0, 0.0], [2.908, 2.908, 0.0], [0.0, 0.0, 4.112], [2.908, 2.908, 4.112], [2.908, 0.0, 2.056], [0.0, 2.908, 2.056], [2.908, 0.0, 6.168], [0.0, 2.908, 6.168]]}, "structure_after_relaxing_A": {"symbols": ["O", "O", "O", "O", "O", "O", "O", "O", "O", "O", "O", "O", "Hf", "Sn", "Sn", "Sn", "Ba", "Pb", "Ba", "Pb"], "cell": [[5.816, 0.0, 0.0], [0.0, 5.816, 0.0], [-0.011706, 0.012274, 8.268191]], "positions": [[1.491782, 1.430032, 8.17042], [4.374694, 1.480888, 0.014793], [1.4296, 4.347386, 8.253398], [4.312512, 4.398242, 0.097771], [0.084673, 0.156633, 2.087621], [2.673515, 2.835231, 2.084067], [1.261187, 1.649711, 4.242839], [4.192348, 1.299862, 4.119573], [1.611946, 4.528412, 4.148618], [4.543107, 4.178562, 4.025352], [5.719621, -0.144359, 6.180569], [3.130779, 2.993043, 6.184123], [-0.0, -0.0, -0.0], [2.908, 2.908, -0.0], [-0.005853, 0.006137, 4.134095], [2.902147, 2.914137, 4.134095], [2.927743, -0.021801, 2.052159], [0.162918, 2.777479, 2.115383], [2.876551, 0.034075, 6.216032], [-0.174624, 3.050795, 6.152808]]}}], "superlattice": {"thicknesses_A": {"Ba₀.₅Pb₀.₅Hf₀.₂₅Sn₀.₇₅O₃": 22.7, "BaHf₀.₇₅Ti₀.₂₅O₃": 26.9}, "atoms_held": [1, 3, 6, 8, 11, 14, 17, 20, 23, 26, 29, 31, 34, 36, 39, 42, 45, 48, 51, 53, 56, 59, 63, 66, 70, 73, 76, 79, 82, 85, 89, 92, 95, 98, 102, 105, 108, 111, 115, 118], "structure_before_relaxing_A": {"symbols": ["O", "O", "O", "O", "O", "O", "O", "O", "O", "O", "O", "O", "O", "O", "O", "O", "O", "O", "O", "O", "O", "O", "O", "O", "O", "O", "O", "O", "O", "O", "O", "O", "O", "Hf", "Hf", "Hf", "Sn", "Sn", "Sn", "Sn", "Sn", "Sn", "Sn", "Sn", "Ba", "Ba", "Ba", "Pb", "Pb", "Pb", "Ba", "Ba", "Pb", "Pb", "Pb", "O", "O", "O", "O", "O", "O", "O", "O", "O", "O", "O", "O", "O", "O", "O", "O", "O", "O", "O", "O", "O", "O", "O", "O", "O", "O", "O", "O", "O", "O", "O", "O", "O", "O", "O", "O", "O", "O", "O", "Hf", "Hf", "Hf", "Hf", "Hf", "Hf", "Hf", "Hf", "Hf", "Hf", "Ti", "Ti", "Ti", "Ba", "Ba", "Ba", "Ba", "Ba", "Ba", "Ba", "Ba", "Ba", "Ba", "Ba", "Ba", "Ba"], "cell": [[5.816, 0.0, 0.0], [0.0, 5.816, 0.0], [-0.031307, 0.032187, 49.663824]], "positions": [[1.47218, 1.449945, 49.566053], [1.491782, 1.430032, 8.17042], [1.480076, 1.442306, 16.438611], [4.362988, 1.493162, 8.282984], [4.351282, 1.505436, 16.551175], [1.409999, 4.367299, 49.649031], [1.4296, 4.347386, 8.253398], [1.417894, 4.35966, 16.521589], [4.300806, 4.410516, 8.365962], [4.2891, 4.42279, 16.634153], [0.084673, 0.156633, 2.087621], [0.072967, 0.168907, 10.355812], [0.061261, 0.181181, 18.624003], [2.673515, 2.835231, 2.084067], [2.661809, 2.847505, 10.352258], [2.650103, 2.859779, 18.620449], [1.261187, 1.649711, 4.242839], [1.249481, 1.661985, 12.51103], [1.237775, 1.674259, 20.779221], [4.192348, 1.299862, 4.119573], [4.180642, 1.312136, 12.387764], [4.168936, 1.32441, 20.655955], [1.611946, 4.528412, 4.148618], [1.60024, 4.540686, 12.416809], [1.588534, 4.55296, 20.685], [4.543107, 4.178562, 4.025352], [4.531401, 4.190836, 12.293543], [4.519695, 4.20311, 20.561734], [5.719621, 5.671641, 6.180569], [5.707915, 5.683915, 14.44876], [3.130779, 2.993043, 6.184123], [3.119073, 3.005317, 14.452314], [3.107367, 3.017591, 22.720505], [-0.0, 0.0, 0.0], [5.804294, 0.012274, 8.268191], [5.792588, 0.024548, 16.536382], [2.896294, 2.920274, 8.268191], [2.884588, 2.932548, 16.536382], [5.810147, 0.006137, 4.134095], [5.798441, 0.018411, 12.402286], [5.786735, 0.030685, 20.670477], [2.902147, 2.914137, 4.134095], [2.890441, 2.926411, 12.402286], [2.878735, 2.938685, 20.670477], [2.927743, 5.794199, 2.052159], [2.916037, 5.806473, 10.32035], [2.904331, 5.818747, 18.588541], [0.162918, 2.777479, 2.115383], [0.151212, 2.789753, 10.383574], [0.139506, 2.802027, 18.651765], [2.876551, 0.034075, 6.216032], [2.864845, 0.046349, 14.484223], [5.641376, 3.050795, 6.152808], [5.62967, 3.063069, 14.420999], [5.617964, 3.075343, 22.68919], [1.418453, 1.494873, 24.810285], [1.418725, 1.494391, 33.0953], [1.418997, 1.493909, 41.380315], [4.322497, 1.484057, 24.807664], [4.322769, 1.483575, 33.092679], [4.323041, 1.483093, 41.377694], [4.323313, 1.482611, 49.662709], [1.429256, 4.399209, 24.809893], [1.429528, 4.398727, 33.094908], [1.4298, 4.398245, 41.379923], [4.333301, 4.388393, 24.807272], [4.333573, 4.387911, 33.092287], [4.333845, 4.387429, 41.377302], [4.334117, 4.386947, 49.662317], [5.781814, 0.033418, 26.892271], [5.782086, 0.032936, 35.177286], [5.782358, 0.032454, 43.462301], [2.877821, 2.941799, 26.949444], [2.878093, 2.941317, 35.234459], [2.878365, 2.940835, 43.519474], [1.460392, 1.523315, 28.950043], [1.460664, 1.522833, 37.235058], [1.460936, 1.522351, 45.520073], [4.294222, 1.5259, 28.952242], [4.294494, 1.525418, 37.237257], [4.294766, 1.524936, 45.522272], [1.457804, 4.356884, 28.950331], [1.458076, 4.356402, 37.235346], [1.458348, 4.35592, 45.520361], [4.291634, 4.359469, 28.95253], [4.291906, 4.358987, 37.237545], [4.292178, 4.358505, 45.52256], [5.78594, 0.033848, 22.725287], [5.786212, 0.033366, 31.010302], [5.786484, 0.032884, 39.295317], [-0.029244, 0.032402, 47.580332], [2.874205, 2.940985, 30.953128], [2.874477, 2.940503, 39.238143], [2.874749, 2.940021, 47.523158], [5.783877, 0.033633, 24.808779], [5.784149, 0.033151, 33.093794], [5.784421, 0.032669, 41.378809], [2.875877, 2.941633, 24.808779], [2.876149, 2.941151, 33.093794], [2.876421, 2.940669, 41.378809], [2.908, 2.908, 0.0], [5.784013, 0.033392, 28.951286], [5.784285, 0.03291, 37.236301], [5.784557, 0.032428, 45.521316], [2.876013, 2.941392, 28.951286], [2.876285, 2.94091, 37.236301], [2.876557, 2.940428, 45.521316], [2.875707, 0.033658, 26.91812], [2.875979, 0.033176, 35.203135], [2.876251, 0.032694, 43.48815], [5.784117, 2.941752, 26.917902], [5.784389, 2.94127, 35.202917], [5.784661, 2.940788, 43.487932], [2.876047, 0.033608, 22.699438], [2.876319, 0.033126, 30.984453], [2.876591, 0.032644, 39.269468], [2.876863, 0.032162, 47.554483], [5.783909, 2.941032, 30.98467], [5.784181, 2.94055, 39.269685], [5.784453, 2.940068, 47.5547]]}, "structure_after_relaxing_A": {"symbols": ["O", "O", "O", "O", "O", "O", "O", "O", "O", "O", "O", "O", "O", "O", "O", "O", "O", "O", "O", "O", "O", "O", "O", "O", "O", "O", "O", "O", "O", "O", "O", "O", "O", "Hf", "Hf", "Hf", "Sn", "Sn", "Sn", "Sn", "Sn", "Sn", "Sn", "Sn", "Ba", "Ba", "Ba", "Pb", "Pb", "Pb", "Ba", "Ba", "Pb", "Pb", "Pb", "O", "O", "O", "O", "O", "O", "O", "O", "O", "O", "O", "O", "O", "O", "O", "O", "O", "O", "O", "O", "O", "O", "O", "O", "O", "O", "O", "O", "O", "O", "O", "O", "O", "O", "O", "O", "O", "O", "O", "Hf", "Hf", "Hf", "Hf", "Hf", "Hf", "Hf", "Hf", "Hf", "Hf", "Ti", "Ti", "Ti", "Ba", "Ba", "Ba", "Ba", "Ba", "Ba", "Ba", "Ba", "Ba", "Ba", "Ba", "Ba", "Ba"], "cell": [[5.816, 0.0, 0.0], [0.0, 5.816, 0.0], [-0.031307, 0.032187, 49.663824]], "positions": [[1.448524, 1.458451, 49.590186], [1.491782, 1.430032, 8.17042], [1.483342, 1.441702, 16.44778], [4.362988, 1.493162, 8.282984], [4.356622, 1.512395, 16.544738], [1.389566, 4.369134, 49.629063], [1.4296, 4.347386, 8.253398], [1.414721, 4.358065, 16.521607], [4.300806, 4.410516, 8.365962], [4.283219, 4.431232, 16.628008], [0.064468, 0.167452, 2.098501], [0.072967, 0.168907, 10.355812], [0.048323, 0.179189, 18.622212], [2.723821, 2.852693, 2.08039], [2.661809, 2.847505, 10.352258], [2.658305, 2.867106, 18.621765], [1.253692, 1.660977, 4.221572], [1.249481, 1.661985, 12.51103], [1.222821, 1.685721, 20.756681], [4.188784, 1.292746, 4.127126], [4.180642, 1.312136, 12.387764], [4.158323, 1.31488, 20.669175], [1.625006, 4.540108, 4.139437], [1.60024, 4.540686, 12.416809], [1.595532, 4.562859, 20.675849], [4.559771, 4.167183, 4.042184], [4.531401, 4.190836, 12.293543], [4.528565, 4.191877, 20.588549], [5.727666, 5.675373, 6.182562], [5.707915, 5.683915, 14.44876], [3.127829, 2.990298, 6.182829], [3.119073, 3.005317, 14.452314], [3.05798, 2.999716, 22.725561], [0.000586, -0.01186, 0.002468], [5.804294, 0.012274, 8.268191], [5.791521, 0.024636, 16.534989], [2.896294, 2.920274, 8.268191], [2.886939, 2.933821, 16.536515], [5.810977, 0.001746, 4.138108], [5.798441, 0.018411, 12.402286], [5.786885, 0.034427, 20.667526], [2.908238, 2.917468, 4.127731], [2.890441, 2.926411, 12.402286], [2.872709, 2.935643, 20.67762], [2.931044, 5.796563, 2.03584], [2.916037, 5.806473, 10.32035], [2.904874, 5.819285, 18.589449], [0.177858, 2.750192, 2.14402], [0.151212, 2.789753, 10.383574], [0.14997, 2.801794, 18.64725], [2.87637, 0.034431, 6.216238], [2.864845, 0.046349, 14.484223], [5.634847, 3.047241, 6.157166], [5.62967, 3.063069, 14.420999], [5.595193, 3.099315, 22.661908], [1.483622, 1.432803, 24.784392], [1.418725, 1.494391, 33.0953], [1.428441, 1.484222, 41.374464], [4.359655, 1.512642, 24.839649], [4.322769, 1.483575, 33.092679], [4.332273, 1.493261, 41.376109], [4.348384, 1.514983, 49.634339], [1.409574, 4.375494, 24.840018], [1.429528, 4.398727, 33.094908], [1.419367, 4.388207, 41.377301], [4.308484, 4.420741, 24.876023], [4.333573, 4.387911, 33.092287], [4.323115, 4.397391, 41.379124], [4.264838, 4.454998, 49.685988], [5.804763, 0.051368, 26.888049], [5.782086, 0.032936, 35.177286], [5.787581, 0.036916, 43.461306], [2.862654, 2.925893, 26.958867], [2.878093, 2.941317, 35.234459], [2.871006, 2.936651, 43.515489], [1.458661, 1.528514, 28.967676], [1.460664, 1.522833, 37.235058], [1.454448, 1.526622, 45.527331], [4.291433, 1.524291, 28.956932], [4.294494, 1.525418, 37.237257], [4.289239, 1.521084, 45.512835], [1.462123, 4.361467, 28.956503], [1.458076, 4.356402, 37.235346], [1.461804, 4.3606, 45.514179], [4.296162, 4.357776, 28.944307], [4.291906, 4.358987, 37.237545], [4.294353, 4.353884, 45.501049], [5.721388, -0.127652, 22.707603], [5.78269, 0.031384, 31.009885], [5.786484, 0.032884, 39.295317], [-0.054593, 0.016575, 47.582478], [2.878455, 2.944986, 30.954794], [2.874477, 2.940503, 39.238143], [2.891004, 2.9572, 47.511257], [5.782216, 0.047681, 24.80345], [5.784149, 0.033151, 33.093794], [5.78415, 0.032902, 41.379429], [2.864418, 2.946602, 24.848642], [2.876149, 2.941151, 33.093794], [2.875337, 2.940414, 41.374093], [2.917357, 2.905288, -0.041295], [5.785947, 0.035596, 28.948921], [5.784285, 0.03291, 37.236301], [5.781703, 0.03181, 45.521973], [2.872812, 2.938448, 28.963602], [2.876285, 2.94091, 37.236301], [2.878501, 2.944447, 45.506284], [2.877285, 0.032967, 26.928668], [2.875979, 0.033176, 35.203135], [2.874679, 0.033692, 43.485357], [5.776389, 2.949115, 26.909635], [5.784389, 2.94127, 35.202917], [5.784118, 2.940258, 43.487649], [2.850314, 0.055202, 22.770488], [2.877492, 0.032512, 30.985749], [2.876591, 0.032644, 39.269468], [2.873526, 0.034642, 47.54163], [5.783418, 2.942879, 30.98345], [5.784181, 2.94055, 39.269685], [5.789599, 2.934905, 47.560545]]}}, "run_times": ["r²SCAN relaxation of a strained layer in the DFT code, 4 runs (20 atoms): 38 to 104 s each on 16 vCPUs (AMD EPYC, Intel Xeon).", "r²SCAN bands and permittivity of a strained layer in the DFT code, 2 runs (20 atoms): 113 to 210 s each on 16 vCPUs (AMD EPYC, Intel Xeon).", "r²SCAN, HSE06, dielectric-dependent hybrid and spin–orbit levels of a strained layer in the DFT code, 2 runs (20 atoms): 251 to 319 s each on 16 vCPUs (AMD EPYC, Intel Xeon).", "r²SCAN relaxation of the superlattice (120 atoms): 260 s on 16 vCPUs (AMD EPYC)."]}